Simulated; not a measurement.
{"formula": "Na2MgH4", "space_group": "I4_1/acd", "property": "band gap", "method": {"name": "HSE06, without phonons or spin–orbit coupling, but for the values that name the coupling", "program": "dft", "known_error": "In our tests on crystals other than halides to which it gave 4 to 6 eV, HSE06 missed 14 measured band gaps by 0.4 eV on average, nearly always too narrow, and 28 edges of absorption by as much, either way."}, "notes": ["HSE06's band edges were sought on its k-mesh, at points where the ground state's bands lie at or near their edges, and where its own levels pointed to a narrower gap. So a place that symmetry doesn't fix is usually taken from those bands, and is only rough.", "Coordinates of k are in the reciprocal axes of the conventional cell."], "structure": {"origin_choice": 2, "cell": {"a": 5.261, "c": 24.54}, "sites": [["Na", "16d", 0, 0.25, 0.0492], ["Mg", "8a", 0, 0.25, 0.375], ["H", "16d", 0, 0.25, 0.2935], ["H", "16f", 0.1938, 0.4438, 0.125]], "relaxed_in": "r²SCAN", "starting_structure": "a calculated one from the Alexandria database"}, "values": {"band_gap_eV": 4.53, "gap_type": "indirect", "valence_top_at": "near k = (0.31, 0.31, 0)", "conduction_bottom_at": "near k = (0.44, 0.44, 0)", "least_direct_gap_eV": 4.66, "least_direct_gap_at": "near k = (0.4, 0.4, 0)", "band_gap_with_spin_orbit_eV": 4.53}, "ground_state": {"method": "r²SCAN", "program": "dft", "energy_above_hull_meV_per_atom": 9, "band_gap_eV": 4.11, "magnetic_order": "none"}, "notes_on_the_results": {"notes": ["At their nearest, the two edges' k-points lie 0.23 Å⁻¹ apart.", "Spin–orbit coupling doesn't change the gap in r²SCAN on this structure, and so is taken not to change HSE06's."]}, "run_times": {"this_property": ["HSE06 single point with band energies (28 atoms, 25 k-points, bands at 7 k-points): 28 s on 16 vCPUs (Intel Xeon).", "r²SCAN+SOC single point with band energies (28 atoms, 25 k-points, with a search for the band edges over many further k-points): 6 s on 16 vCPUs (AMD EPYC).", "Together these used 9.1 vCPU-minutes.", "Of these, the runs added for a study of the band edges with spin–orbit coupling (methods run: r²SCAN+SOC) used 96 vCPU-seconds.", "A calculation may also rest on runs that weren't added for it."]}}